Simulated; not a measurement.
{"material": "amorphous SiO₂/largely crystalline HfO₂ with an oxide layer of 75% Ca and 25% Sc", "family": "dipole layers between amorphous silica and largely crystalline hafnia", "design": {"dopant": "Ca", "codopant": "Sc", "share": 25}, "added_cations_1e14_per_cm2": {"Ca": 5.44, "Sc": 1.81}, "method": "Learned potentials made this structure. NEP89 quenched the two films, and PET-MAD relaxed them, and then, with every mass set to 25 u, melted the middle of the stack at 5000 K, held it at 3200 K for 4.5 ps, cooled it to 1400 K in 9 ps and then to 100 K, and relaxed it. r²SCAN at 500 eV (PAW, Γ point, dipole correction) then relaxed it for up to 12 steps, towards 0.12 eV/Å. Atoms tagged 0 stayed where the potentials put them, and those tagged 2 moved as one body. The undoped stacks' and crystalline oxides' values were calculated beforehand in the DFT code, with the same PAW files. A threshold shift is the vacuum step of a blank, which is the same stack with a layer of HfO₂, less this stack's.", "check_against_measurements": "This method missed its check: for six elements, differences between mean shifts were 0.32 V off, where 0.25 was allowed and predicting no change gives 0.44. That supports a large change's direction, and not its size. The other quantities are unchecked. No measured shift was compared for Ca. Measured with Sc alone, in other stacks: −0.05 V for a whole film of its oxide, with fixed charge taken out (Adachi et al., ECS Transactions 11(4), 157, 2007).", "limits": "There is no silicon channel, gate metal or fixed charge, and the layer was put at the interface by hand. The potentials have no explicit long-range electrostatics. PET-MAD's energies favour large dipoles more than r²SCAN's do, so it probably exaggerates differences between layers. The slab's free faces can set its gap. The melt's height is fixed by an assumed volume for each oxide, which the added thickness mostly repeats.", "note": "This is one small glass. Its step scatters from glass to glass by 0.6 to 1.2 V, depending on the layer, so only the mean of many is a prediction. A state's shares are as the DFT code divides it among the atoms, and another division would give other shares.", "zero_of_the_shifts": "The blank only adds HfO₂ to HfO₂, which should shift nothing, yet its vacuum step lies 0.26 ± 0.05 V from that of the stack with no layer, for an unknown cause. So the zero of these shifts is unsure by about that much, and those from the blank were mostly more negative than the measured ones.", "threshold_shift_of_all_cells_V": {"mean": -0.64, "standard_error": 0.078, "cells": 128, "mean_from_the_stack_with_no_layer": -0.376}, "r2SCAN": {"vacuum_step_hafnia_less_silica_eV": -0.046, "slab_gap_eV": 3.724, "highest_filled_state_shares": {"O": 0.93, "Si": 0.0, "Hf": 0.04, "Sc": 0.0, "Ca": 0.02}, "lowest_empty_state_shares": {"O": 0.54, "Si": 0.08, "Hf": 0.05, "Sc": 0.01, "Ca": 0.32}, "threshold_shift_V": -1.542, "largest_force_left_eV_per_angstrom": 0.103, "dopants": {"Ca": {"effective_coordination_number": 4.6, "oxygen_bond_angstrom": 2.341, "share_of_its_oxygens_on_Si": 0.55, "share_of_its_oxygens_on_Hf": 0.45}, "Sc": {"effective_coordination_number": 5.63, "oxygen_bond_angstrom": 2.107, "share_of_its_oxygens_on_Si": 0.2, "share_of_its_oxygens_on_Hf": 0.8}}, "Si_O_Si_bridges": 45, "oxygens_on_one_Si": 7, "O_O_bonds": 0}, "structure_from_the_learned_potentials": {"cell_angstrom": [10.5, 10.5, 29.0], "elements": "O Si O O Si O O O O O O O Si Si O O Si Si O O Si O O O O O O Si Si O Si Si O Si Si Si O Si O O O Si Si O O O O O Si Si O O Si Si O O O O O O Si O O O O Si O O O O Si O O O O Hf O O Hf O O O O O O O Hf O O O O O O Hf O O O O Hf O O O Hf Hf O O Hf Hf O O O O O O O O Hf O Hf O Hf Hf O Hf O Hf O Hf O Hf Hf O Hf O O Hf O Hf Hf O O Hf O Hf O O Sc O Ca O O O Ca Ca O O Ca O Ca Sc Ca", "tags": "11101010001001110000010010011111101100010101111100010010000101001011001012222211221111222121212211221211112221111112122212222121211121212221121111111111111111111", "positions_angstrom": [[2.278, 5.448, 10.345], [1.722, 6.72, 11.148], [0.024, 1.583, 10.778], [10.174, 3.996, 5.434], [6.575, 2.118, 12.021], [6.128, 1.006, 5.912], [5.89, 1.647, 10.55], [4.032, 7.667, 8.535], [0.287, 7.834, 7.75], [8.171, 8.088, 8.1], [2.775, 9.288, 14.066], [9.475, 1.37, 5.825], [5.433, 10.312, 6.806], [3.108, 4.225, 9.687], [9.738, 8.537, 10.118], [1.647, 0.748, 15.982], [9.619, 8.668, 8.5], [2.504, 10.096, 7.068], [2.319, 4.42, 5.812], [2.261, 8.677, 6.266], [0.765, 8.012, 6.205], [6.744, 7.196, 10.124], [1.303, 0.606, 6.695], [10.314, 9.224, 5.595], [8.886, 7.846, 12.956], [5.412, 8.695, 6.489], [7.575, 3.194, 5.736], [2.493, 3.139, 13.131], [1.837, 8.084, 13.514], [4.572, 4.222, 10.361], [5.714, 7.686, 11.33], [9.004, 1.017, 10.97], [10.239, 4.085, 10.017], [4.936, 7.294, 7.231], [4.937, 4.626, 11.873], [0.739, 3.038, 10.752], [6.409, 2.52, 8.038], [6.594, 1.3, 9.1], [6.242, 6.45, 7.678], [2.163, 2.931, 9.967], [8.523, 5.543, 8.658], [9.868, 8.399, 11.787], [10.264, 0.127, 6.479], [8.127, 0.964, 9.596], [1.083, 3.532, 12.28], [2.615, 7.072, 12.477], [5.269, 6.216, 12.016], [6.126, 8.655, 12.525], [9.132, 2.937, 6.142], [0.816, 5.0, 6.066], [6.099, 10.469, 8.289], [1.93, 7.967, 10.155], [6.217, 2.586, 6.413], [9.75, 4.507, 8.532], [0.177, 6.717, 11.631], [9.269, 3.171, 7.747], [0.504, 5.069, 7.664], [4.152, 6.164, 6.355], [0.719, 6.55, 5.502], [0.754, 8.988, 12.607], [3.755, 4.588, 6.585], [3.658, 4.255, 12.794], [2.544, 9.824, 8.66], [3.454, 4.271, 8.149], [9.145, 10.171, 11.875], [7.463, 6.754, 8.671], [6.184, 3.688, 12.33], [8.21, 2.123, 11.885], [3.888, 0.28, 6.665], [4.923, 3.544, 6.087], [3.24, 8.615, 9.532], [9.679, 10.195, 7.942], [1.31, 0.832, 19.043], [2.648, 2.435, 21.546], [10.422, 2.427, 21.741], [4.052, 7.677, 22.036], [2.68, 0.678, 23.497], [7.932, 0.679, 23.497], [10.38, 4.277, 17.747], [6.58, 7.579, 19.586], [10.416, 5.924, 21.745], [7.926, 4.178, 23.512], [1.039, 6.085, 17.857], [9.059, 4.215, 19.837], [9.481, 2.305, 17.8], [3.623, 5.947, 17.992], [9.299, 4.174, 22.036], [2.676, 4.176, 23.507], [0.241, 0.672, 23.556], [9.004, 6.036, 17.884], [2.639, 5.921, 21.549], [6.682, 3.942, 19.012], [7.889, 5.921, 21.551], [7.643, 5.84, 19.31], [7.898, 2.437, 21.551], [10.422, 9.422, 21.737], [1.113, 9.135, 17.47], [3.791, 7.617, 19.927], [1.389, 2.426, 23.128], [7.928, 7.675, 23.502], [9.084, 9.381, 17.847], [5.487, 7.681, 23.566], [4.977, 7.667, 18.218], [10.394, 0.406, 17.04], [1.206, 4.198, 19.651], [9.006, 0.598, 19.972], [4.052, 4.178, 22.036], [6.64, 2.43, 23.133], [5.168, 9.426, 21.744], [6.691, 1.014, 19.024], [1.213, 7.163, 14.667], [6.179, 9.353, 17.922], [9.05, 7.734, 19.891], [3.799, 4.227, 19.878], [4.433, 4.192, 16.101], [0.237, 7.675, 23.561], [4.9, 4.344, 18.075], [5.492, 0.678, 23.559], [9.304, 7.673, 22.033], [5.485, 4.178, 23.565], [7.719, 9.442, 19.352], [4.058, 0.68, 22.032], [2.676, 7.674, 23.503], [6.636, 5.927, 23.136], [5.173, 2.43, 21.743], [8.15, 2.373, 19.405], [5.165, 5.929, 21.75], [2.214, 9.576, 19.485], [2.646, 9.425, 21.548], [2.309, 5.965, 19.511], [10.29, 7.681, 18.276], [1.198, 7.789, 19.744], [1.388, 9.422, 23.128], [2.816, 1.59, 12.86], [7.898, 9.425, 21.549], [2.381, 2.576, 19.372], [0.234, 4.173, 23.562], [9.309, 0.674, 22.031], [6.638, 9.426, 23.13], [4.089, 2.405, 18.062], [3.784, 0.622, 19.913], [1.384, 5.922, 23.132], [6.155, 6.012, 17.585], [4.943, 0.498, 18.171], [9.594, 0.17, 15.274], [4.394, 8.7, 10.733], [3.062, 2.314, 16.147], [1.759, 3.26, 17.429], [4.368, 10.327, 12.656], [4.292, 0.567, 16.217], [3.628, 9.377, 18.101], [4.291, 7.778, 16.155], [7.809, 9.813, 13.715], [9.982, 5.927, 13.902], [10.363, 4.728, 15.848], [6.17, 1.052, 13.13], [2.16, 5.406, 15.966], [2.147, 3.383, 14.671], [0.841, 0.544, 13.819], [2.99, 9.466, 16.14], [5.422, 6.092, 15.37]]}, "structure_after_r2SCAN": {"cell_angstrom": [10.5, 10.5, 29.0], "elements": "O Si O O Si O O O O O O O Si Si O O Si Si O O Si O O O O O O Si Si O Si Si O Si Si Si O Si O O O Si Si O O O O O Si Si O O Si Si O O O O O O Si O O O O Si O O O O Si O O O O Hf O O Hf O O O O O O O Hf O O O O O O Hf O O O O Hf O O O Hf Hf O O Hf Hf O O O O O O O O Hf O Hf O Hf Hf O Hf O Hf O Hf O Hf Hf O Hf O O Hf O Hf Hf O O Hf O Hf O O Sc O Ca O O O Ca Ca O O Ca O Ca Sc Ca", "tags": "11101010001001110000010010011111101100010101111100010010000101001011001012222211221111222121212211221211112221111112122212222121211121212221121111111111111111111", "positions_angstrom": [[2.212, 5.403, 10.29], [1.634, 6.681, 11.07], [0.008, 1.525, 10.759], [10.174, 3.996, 5.434], [6.562, 2.124, 11.999], [6.128, 1.006, 5.912], [5.88, 1.647, 10.533], [4.032, 7.667, 8.535], [0.287, 7.834, 7.75], [8.171, 8.088, 8.1], [2.638, 9.31, 13.872], [9.475, 1.37, 5.825], [5.433, 10.312, 6.806], [3.067, 4.187, 9.667], [9.701, 8.564, 10.092], [1.401, 0.767, 15.757], [9.619, 8.668, 8.5], [2.504, 10.096, 7.068], [2.319, 4.42, 5.812], [2.261, 8.677, 6.266], [0.765, 8.012, 6.205], [6.725, 7.204, 10.119], [1.303, 0.606, 6.695], [10.314, 9.224, 5.595], [8.771, 7.819, 12.859], [5.412, 8.695, 6.489], [7.575, 3.194, 5.736], [2.413, 3.177, 13.05], [1.713, 8.081, 13.391], [4.525, 4.177, 10.348], [5.669, 7.681, 11.317], [8.964, 1.016, 10.945], [10.2, 4.042, 9.997], [4.936, 7.294, 7.231], [4.894, 4.61, 11.847], [0.714, 2.981, 10.674], [6.409, 2.52, 8.038], [6.594, 1.3, 9.1], [6.242, 6.45, 7.678], [2.13, 2.872, 9.876], [8.523, 5.543, 8.658], [9.772, 8.384, 11.731], [10.264, 0.127, 6.479], [8.127, 0.971, 9.555], [1.048, 3.534, 12.157], [2.503, 7.018, 12.413], [5.228, 6.198, 11.981], [6.051, 8.621, 12.539], [9.132, 2.937, 6.142], [0.816, 5.0, 6.066], [6.099, 10.469, 8.289], [1.894, 7.926, 10.087], [6.217, 2.586, 6.413], [9.75, 4.507, 8.532], [0.082, 6.69, 11.517], [9.269, 3.171, 7.747], [0.504, 5.069, 7.664], [4.152, 6.164, 6.355], [0.719, 6.55, 5.502], [0.653, 8.978, 12.471], [3.755, 4.588, 6.585], [3.603, 4.276, 12.754], [2.544, 9.824, 8.66], [3.454, 4.271, 8.149], [9.048, 10.172, 11.841], [7.463, 6.754, 8.671], [6.143, 3.684, 12.311], [8.192, 2.163, 11.822], [3.888, 0.28, 6.665], [4.923, 3.544, 6.087], [3.216, 8.599, 9.526], [9.679, 10.195, 7.942], [0.986, 0.856, 18.732], [2.28, 2.477, 21.245], [10.054, 2.469, 21.44], [3.684, 7.718, 21.736], [2.312, 0.72, 23.196], [7.564, 0.721, 23.197], [10.066, 4.299, 17.491], [6.242, 7.612, 19.309], [10.048, 5.965, 21.444], [7.558, 4.22, 23.211], [0.724, 6.116, 17.579], [8.73, 4.263, 19.521], [9.175, 2.335, 17.516], [3.32, 5.976, 17.706], [8.931, 4.216, 21.736], [2.308, 4.217, 23.206], [-0.127, 0.714, 23.255], [8.692, 6.083, 17.578], [2.271, 5.963, 21.248], [6.379, 3.96, 18.701], [7.521, 5.963, 21.25], [7.328, 5.886, 19.005], [7.531, 2.479, 21.25], [10.055, 9.464, 21.437], [0.834, 9.16, 17.213], [3.431, 7.662, 19.627], [1.022, 2.468, 22.828], [7.561, 7.716, 23.201], [8.793, 9.427, 17.551], [5.119, 7.723, 23.265], [4.672, 7.698, 17.95], [10.135, 0.456, 16.828], [0.868, 4.229, 19.373], [8.681, 0.631, 19.667], [3.684, 4.22, 21.735], [6.273, 2.471, 22.832], [4.8, 9.468, 21.444], [6.382, 1.056, 18.728], [1.022, 7.212, 14.536], [5.883, 9.385, 17.643], [8.704, 7.766, 19.577], [3.458, 4.264, 19.583], [4.187, 4.212, 15.848], [-0.131, 7.717, 23.26], [4.6, 4.368, 17.806], [5.124, 0.72, 23.258], [8.936, 7.714, 21.733], [5.117, 4.22, 23.264], [7.411, 9.485, 19.056], [3.69, 0.721, 21.732], [2.309, 7.716, 23.203], [6.268, 5.969, 22.836], [4.805, 2.472, 21.443], [7.83, 2.412, 19.115], [4.797, 5.971, 21.449], [1.895, 9.588, 19.197], [2.278, 9.467, 21.247], [1.982, 5.996, 19.222], [9.975, 7.713, 17.987], [0.853, 7.816, 19.467], [1.021, 9.464, 22.828], [2.785, 1.632, 12.84], [7.53, 9.467, 21.248], [2.057, 2.61, 19.092], [-0.133, 4.215, 23.262], [8.941, 0.716, 21.73], [6.271, 9.468, 22.83], [3.786, 2.431, 17.797], [3.436, 0.664, 19.62], [1.017, 5.964, 22.832], [5.86, 6.043, 17.317], [4.643, 0.533, 17.906], [9.39, 0.225, 15.031], [4.354, 8.688, 10.731], [2.804, 2.322, 15.921], [1.459, 3.29, 17.172], [4.327, 10.357, 12.72], [4.037, 0.58, 15.948], [3.346, 9.407, 17.84], [4.038, 7.812, 15.892], [7.729, 9.788, 13.699], [9.823, 5.892, 13.72], [10.069, 4.727, 15.59], [6.174, 1.049, 13.095], [1.928, 5.429, 15.786], [1.916, 3.471, 14.521], [0.653, 0.587, 13.615], [2.699, 9.484, 15.928], [5.164, 6.127, 15.11]]}, "run_times": ["melt and quench of 2 cells with the learned potential PET-MAD, 64 runs (161 atoms): 2,062 to 7,058 s each on 4 vCPUs (AMD EPYC, Intel Xeon).", "r²SCAN relaxation, 128 runs (161 atoms): 92 to 856 s each on 16 vCPUs (AMD EPYC, Intel Xeon).", "HSE06 single point, 4 runs (161 atoms): 427 to 442 s each on 16 vCPUs (AMD EPYC)."]}